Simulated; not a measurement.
{"formula": "C10H6BrN3S", "space_group": "P-1", "property": "Bader charges", "method": {"name": "r²SCAN+rVV10, with Bader's analysis of the density", "program": "our DFT code", "known_error": "In our tests on over 100 crystals, our DFT code's and VASP's mean charges of an element differed by 0.01 e in the median, and by about 0.3 e at most, in perchlorates, where our DFT code's match a calculation with all the electrons."}, "notes": ["Sites are numbered by element in the order of the structure's list, and are given only where an element's atoms differ by 0.05 e or more.", "A Bader charge is not an oxidation state: in a salt it's usually smaller, and in an alloy it also counts how the atoms share the space.", "Our own script averages the atoms' charges, and gives any maximum of the density on a bond between two like atoms of a non-metal or metalloid to those atoms.", "The remaining notes are on the crystal's structure and ground state.", "In a crystal of molecules, the gap in r²SCAN+rVV10 was typically 35 to 45% narrower than by G₀W₀ in our tests."], "structure": {"cell": {"a": 6.657, "b": 8.08, "c": 9.369, "alpha": 86, "beta": 89.17, "gamma": 76.94}, "sites": [["C", "2i", 0.0061, 0.2907, 0.4595], ["C", "2i", 0.0916, 0.4933, 0.7827], ["C", "2i", 0.1151, 0.4391, 0.2583], ["C", "2i", 0.1414, 0.0899, 0.6714], ["C", "2i", 0.1691, 0.3323, 0.3805], ["C", "2i", 0.2009, 0.6438, 0.5812], ["C", "2i", 0.2524, 0.5324, 0.7025], ["C", "2i", 0.3203, 0.894, 0.863], ["C", "2i", 0.3502, 0.0747, 0.6664], ["C", "2i", 0.4537, 0.9607, 0.7774], ["H", "2i", 0.1239, 0.4077, 0.8782], ["H", "2i", 0.2366, 0.4729, 0.1921], ["H", "2i", 0.3291, 0.2872, 0.4113], ["H", "2i", 0.4126, 0.4792, 0.7299], ["H", "2i", 0.3813, 0.0688, 0.207], ["H", "2i", 0.4291, 0.1434, 0.5897], ["N", "2i", 0.0088, 0.8109, 0.4192], ["N", "2i", 0.211, 0.8073, 0.3898], ["N", "2i", 0.3255, 0.7083, 0.4853], ["S", "2i", 0.0659, 0.9685, 0.813], ["Br", "2i", 0.3888, 0.7347, 0.0188]], "relaxed_in": "r²SCAN+rVV10", "starting_structure": "a measured one from the Crystallography Open Database"}, "values": {"mean_charges_e": {"C": 0.08, "H": 0.09, "N": -0.55, "S": 0.35, "Br": -0.02}, "charges_of_unlike_sites_e": {"C1": 0.37, "C2": -0.02, "C3": -0.03, "C4": 0.21, "C5": 0.01, "C6": 0.45, "C7": 0.0, "C8": -0.3, "C9": 0.05, "C10": 0.06, "H1": 0.06, "H2": 0.05, "H3": 0.11, "H4": 0.07, "H5": 0.1, "H6": 0.13, "N1": -0.94, "N2": -0.09, "N3": -0.6}, "mean_basin_volumes_Å3": {"C": 10.4, "H": 6.5, "N": 12.6, "S": 24.2, "Br": 35.7}}, "ground_state": {"method": "r²SCAN+rVV10", "program": "our DFT code", "energy_above_hull_meV_per_atom": 370, "magnetic_order": "none"}, "notes_on_the_results": {"notes": ["The remaining notes are on the crystal's structure and ground state.", "Its volume ends 6% smaller than in the measured structure from which it began. The calculation leaves out thermal and zero-point expansion."]}, "run_times": {"this_property": ["Our DFT code, r²SCAN+rVV10 single point with Bader charges (42 atoms, 80 k-points): 28 s on 16 vCPUs (AMD EPYC)."]}}